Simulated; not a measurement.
{"material": "amorphous B₁O₀.₆N₀.₆ on 4H-SiC", "family": "amorphous insulators on GaN and silicon carbide", "design": {"channel": "4H-SiC", "host": "B", "guest": null, "share": 0.4, "nitrogen": 0.5}, "what": "one periodic stack of amorphous B₁O₀.₆N₀.₆ and 4H-SiC(0001), with two interfaces", "formula": "B62C120H24N42O42Si120", "method": "Quenched from the melt with the learned potential PET-MAD, and partly relaxed in r²SCAN with the channel's inner planes held. The barriers use this stack's line-up, HSE06 edges for the channel, and dielectric-dependent PBE0 edges for the vibrating glass. The channel is two mirrored halves, whose backs are capped with hydrogen and face each other across a gap.", "check_against_measurements": {"summary": "Barriers for holes were compared with 18 photoemission values from three groups, mostly of simple oxides on GaN. A change of insulator within one group's values was 0.63 eV off, against 1.03 eV for predicting no change, but among the metal oxides alone it was hardly better than predicting no change. Barriers for electrons failed the same check (1.6 eV off, no better than no change), and oxynitrides, the interface's own dipole and the other properties are unchecked.", "properties": {"barrier for holes": {"bar": "missed, with an error in a change of 0.63 eV, where 0.5 was allowed and predicting no change gives 1.03", "least_change_taken_as_resolved": "0.65 eV"}}, "failed": {"barrier for electrons": "an error in a change of 1.63 eV, against a bar of 0.50 and 1.60 for predicting no change"}}, "known_limit": "Against 12 measured cases on GaN and SiC, ten of this method's conduction edges were within about 0.8 eV, as often high as low. MgO's was about 3 eV too low, and that of an oxide of Al and Ti 1.5 eV too high. So a change in the barrier for electrons between insulators was no better than predicting none.", "caveats": ["By our own rule, a cell is partly crystallised if its cations' strongest Bragg peak is over half a perfect crystal's. Glassy ones have 0.15 to 0.4 of it, and some lie between.", "The hybrid's gaps of these glasses can miss those of real films by about 2 eV either way. Silica's is 9.9 eV against a measured 8.9 (Afanas'ev and Stesmans, 2000), and MgO's barriers on GaN are 2.3 eV for holes and 0.1 for electrons, against a measured 1.2 and 2.8 (Supardan and colleagues, 2019)."], "quench_ps": 13.8, "partly_crystallised": false, "strongest_bragg_peak_of_the_cations": 0.148, "barriers_ev": {"electrons": 2.95, "holes": 0.812}, "r2scan_gap_at_one_k_point_ev": 0.832, "largest_force_left_ev_angstrom": 0.088, "structure_from_learned_potential": {"lattice_angstrom": [[9.228, 5.328, 0.0], [-9.228, 5.328, 0.0], [0.0, 0.0, 45.262]], "sites_fractional": [["Si", 0.0053, 0.5014, 0.6073], ["Si", 0.1652, 0.8442, 0.6063], ["Si", 0.0021, 0.0077, 0.6018], ["Si", 0.1595, 0.3283, 0.6048], ["Si", 0.3378, 0.6672, 0.6025], ["Si", 0.3371, 0.1717, 0.6077], ["Si", 0.508, 0.5075, 0.6049], ["Si", 0.6708, 0.8377, 0.6032], ["Si", 0.4957, 0.9903, 0.6044], ["Si", 0.6698, 0.3335, 0.6053], ["Si", 0.8392, 0.6761, 0.606], ["Si", 0.8234, 0.166, 0.6053], ["C", 0.1677, 0.6722, 0.5934], ["C", 0.3348, 0.0036, 0.5929], ["C", 0.1729, 0.1712, 0.5909], ["C", 0.3319, 0.4961, 0.5922], ["C", 0.5019, 0.8315, 0.5889], ["C", 0.503, 0.3366, 0.5932], ["C", 0.6721, 0.6722, 0.5909], ["C", 0.834, 0.0062, 0.5902], ["C", 0.6598, 0.1641, 0.5908], ["C", 0.8374, 0.5041, 0.5938], ["C", 0.0012, 0.8386, 0.5903], ["C", 0.9949, 0.3334, 0.5919], ["Si", 0.1661, 0.6678, 0.5504], ["Si", 0.3335, 0.0008, 0.5502], ["Si", 0.1687, 0.1679, 0.5494], ["Si", 0.3331, 0.4988, 0.5498], ["Si", 0.5006, 0.8333, 0.5484], ["Si", 0.5, 0.3332, 0.5503], ["Si", 0.6679, 0.6679, 0.5494], ["Si", 0.8332, 0.0015, 0.549], ["Si", 0.6652, 0.1659, 0.5494], ["Si", 0.8345, 0.5008, 0.5506], ["Si", 0.0002, 0.8338, 0.5492], ["Si", 0.9984, 0.3331, 0.5499], ["C", 0.1667, 0.5, 0.536], ["C", 0.3333, 0.8333, 0.536], ["C", 0.1667, 1.0, 0.536], ["C", 0.3333, 0.3333, 0.536], ["C", 0.5, 0.6667, 0.536], ["C", 0.5, 0.1667, 0.536], ["C", 0.6667, 0.5, 0.536], ["C", 0.8333, 0.8333, 0.536], ["C", 0.6667, 1.0, 0.536], ["C", 0.8333, 0.3333, 0.536], ["C", 0.0, 0.6667, 0.536], ["C", 0.0, 0.1667, 0.536], ["Si", 0.1667, 0.5, 0.4942], ["Si", 0.3333, 0.8333, 0.4942], ["Si", 0.1667, 1.0, 0.4942], ["Si", 0.3333, 0.3333, 0.4942], ["Si", 0.5, 0.6667, 0.4942], ["Si", 0.5, 0.1667, 0.4942], ["Si", 0.6667, 0.5, 0.4942], ["Si", 0.8333, 0.8333, 0.4942], ["Si", 0.6667, 1.0, 0.4942], ["Si", 0.8333, 0.3333, 0.4942], ["Si", 0.0, 0.6667, 0.4942], ["Si", 0.0, 0.1667, 0.4942], ["C", 0.1667, 0.6667, 0.4803], ["C", 0.3333, 0.0, 0.4803], ["C", 0.1667, 0.1667, 0.4803], ["C", 0.3333, 0.5, 0.4803], ["C", 0.5, 0.8333, 0.4803], ["C", 0.5, 0.3333, 0.4803], ["C", 0.6667, 0.6667, 0.4803], ["C", 0.8333, 0.0, 0.4803], ["C", 0.6667, 0.1667, 0.4803], ["C", 0.8333, 0.5, 0.4803], ["C", 0.0, 0.8333, 0.4803], ["C", 0.0, 0.3333, 0.4803], ["Si", 0.1667, 0.6667, 0.4386], ["Si", 0.3333, 0.0, 0.4386], ["Si", 0.1667, 0.1667, 0.4386], ["Si", 0.3333, 0.5, 0.4386], ["Si", 0.5, 0.8333, 0.4386], ["Si", 0.5, 0.3333, 0.4386], ["Si", 0.6667, 0.6667, 0.4386], ["Si", 0.8333, 0.0, 0.4386], ["Si", 0.6667, 0.1667, 0.4386], ["Si", 0.8333, 0.5, 0.4386], ["Si", 0.0, 0.8333, 0.4386], ["Si", 0.0, 0.3333, 0.4386], ["C", 1.0, 0.5, 0.4248], ["C", 0.1667, 0.8333, 0.4248], ["C", 0.0, 0.0, 0.4248], ["C", 0.1667, 0.3333, 0.4248], ["C", 0.3333, 0.6667, 0.4248], ["C", 0.3333, 0.1667, 0.4248], ["C", 0.5, 0.5, 0.4248], ["C", 0.6667, 0.8333, 0.4248], ["C", 0.5, 1.0, 0.4248], ["C", 0.6667, 0.3333, 0.4248], ["C", 0.8333, 0.6667, 0.4248], ["C", 0.8333, 0.1667, 0.4248], ["Si", 1.0, 0.5, 0.3829], ["Si", 0.1667, 0.8333, 0.3829], ["Si", 0.0, 0.0, 0.3829], ["Si", 0.1667, 0.3333, 0.3829], ["Si", 0.3333, 0.6667, 0.3829], ["Si", 0.3333, 0.1667, 0.3829], ["Si", 0.5, 0.5, 0.3829], ["Si", 0.6667, 0.8333, 0.3829], ["Si", 0.5, 1.0, 0.3829], ["Si", 0.6667, 0.3333, 0.3829], ["Si", 0.8333, 0.6667, 0.3829], ["Si", 0.8333, 0.1667, 0.3829], ["C", 0.1667, 0.6667, 0.369], ["C", 0.3333, 0.0, 0.369], ["C", 0.1667, 0.1667, 0.369], ["C", 0.3333, 0.5, 0.369], ["C", 0.5, 0.8333, 0.369], ["C", 0.5, 0.3333, 0.369], ["C", 0.6667, 0.6667, 0.369], ["C", 0.8333, 0.0, 0.369], ["C", 0.6667, 0.1667, 0.369], ["C", 0.8333, 0.5, 0.369], ["C", 0.0, 0.8333, 0.369], ["C", 0.0, 0.3333, 0.369], ["H", 0.1667, 0.6667, 0.3454], ["H", 0.3333, 0.0, 0.3454], ["H", 0.1667, 0.1667, 0.3454], ["H", 0.3333, 0.5, 0.3454], ["H", 0.5, 0.8333, 0.3454], ["H", 0.5, 0.3333, 0.3454], ["H", 0.6667, 0.6667, 0.3454], ["H", 0.8333, 0.0, 0.3454], ["H", 0.6667, 0.1667, 0.3454], ["H", 0.8333, 0.5, 0.3454], ["H", 0.0, 0.8333, 0.3454], ["H", 0.0, 0.3333, 0.3454], ["Si", 0.005, 0.505, 0.9982], ["Si", 0.1566, 0.8343, 0.001], ["Si", 0.9995, 0.0117, 0.0012], ["Si", 0.1672, 0.3386, 0.0075], ["Si", 0.3333, 0.6849, 0.9979], ["Si", 0.3262, 0.1647, 0.0013], ["Si", 0.5039, 0.4972, 0.0004], ["Si", 0.6625, 0.8309, 0.0008], ["Si", 0.4986, 0.0016, 0.9984], ["Si", 0.6529, 0.326, 0.9985], ["Si", 0.8339, 0.6727, 0.0014], ["Si", 0.8306, 0.1633, 0.0012], ["C", 0.1639, 0.6705, 0.0142], ["C", 0.3301, 0.999, 0.0129], ["C", 0.1665, 0.1718, 0.0163], ["C", 0.3359, 0.5091, 0.0102], ["C", 0.4997, 0.8379, 0.0138], ["C", 0.4935, 0.3299, 0.0152], ["C", 0.6645, 0.6653, 0.0144], ["C", 0.8295, 0.9989, 0.0148], ["C", 0.6651, 0.1675, 0.0128], ["C", 0.8298, 0.4982, 0.0109], ["C", 0.9972, 0.8416, 0.0151], ["C", 0.9973, 0.3345, 0.0136], ["Si", 0.1663, 0.6678, 0.0556], ["Si", 0.3332, 0.9995, 0.0554], ["Si", 0.1667, 0.167, 0.0574], ["Si", 0.3346, 0.5026, 0.0556], ["Si", 0.4995, 0.8346, 0.0555], ["Si", 0.4994, 0.3326, 0.0562], ["Si", 0.6666, 0.6663, 0.056], ["Si", 0.8323, 0.9991, 0.0562], ["Si", 0.6658, 0.1665, 0.0553], ["Si", 0.8326, 0.4993, 0.0546], ["Si", 0.9995, 0.8349, 0.0563], ["Si", 0.9989, 0.3336, 0.0564], ["C", 0.1667, 0.5, 0.0694], ["C", 0.3333, 0.8333, 0.0694], ["C", 0.1667, 1.0, 0.0694], ["C", 0.3333, 0.3333, 0.0694], ["C", 0.5, 0.6667, 0.0694], ["C", 0.5, 0.1667, 0.0694], ["C", 0.6667, 0.5, 0.0694], ["C", 0.8333, 0.8333, 0.0694], ["C", 0.6667, 1.0, 0.0694], ["C", 0.8333, 0.3333, 0.0694], ["C", 0.0, 0.6667, 0.0694], ["C", 0.0, 0.1667, 0.0694], ["Si", 0.1667, 0.5, 0.1113], ["Si", 0.3333, 0.8333, 0.1113], ["Si", 0.1667, 1.0, 0.1113], ["Si", 0.3333, 0.3333, 0.1113], ["Si", 0.5, 0.6667, 0.1113], ["Si", 0.5, 0.1667, 0.1113], ["Si", 0.6667, 0.5, 0.1113], ["Si", 0.8333, 0.8333, 0.1113], ["Si", 0.6667, 1.0, 0.1113], ["Si", 0.8333, 0.3333, 0.1113], ["Si", 0.0, 0.6667, 0.1113], ["Si", 0.0, 0.1667, 0.1113], ["C", 0.1667, 0.6667, 0.1252], ["C", 0.3333, 0.0, 0.1252], ["C", 0.1667, 0.1667, 0.1252], ["C", 0.3333, 0.5, 0.1252], ["C", 0.5, 0.8333, 0.1252], ["C", 0.5, 0.3333, 0.1252], ["C", 0.6667, 0.6667, 0.1252], ["C", 0.8333, 0.0, 0.1252], ["C", 0.6667, 0.1667, 0.1252], ["C", 0.8333, 0.5, 0.1252], ["C", 0.0, 0.8333, 0.1252], ["C", 0.0, 0.3333, 0.1252], ["Si", 0.1667, 0.6667, 0.1669], ["Si", 0.3333, 0.0, 0.1669], ["Si", 0.1667, 0.1667, 0.1669], ["Si", 0.3333, 0.5, 0.1669], ["Si", 0.5, 0.8333, 0.1669], ["Si", 0.5, 0.3333, 0.1669], ["Si", 0.6667, 0.6667, 0.1669], ["Si", 0.8333, 0.0, 0.1669], ["Si", 0.6667, 0.1667, 0.1669], ["Si", 0.8333, 0.5, 0.1669], ["Si", 0.0, 0.8333, 0.1669], ["Si", 0.0, 0.3333, 0.1669], ["C", 1.0, 0.5, 0.1807], ["C", 0.1667, 0.8333, 0.1807], ["C", 0.0, 0.0, 0.1807], ["C", 0.1667, 0.3333, 0.1807], ["C", 0.3333, 0.6667, 0.1807], ["C", 0.3333, 0.1667, 0.1807], ["C", 0.5, 0.5, 0.1807], ["C", 0.6667, 0.8333, 0.1807], ["C", 0.5, 1.0, 0.1807], ["C", 0.6667, 0.3333, 0.1807], ["C", 0.8333, 0.6667, 0.1807], ["C", 0.8333, 0.1667, 0.1807], ["Si", 1.0, 0.5, 0.2225], ["Si", 0.1667, 0.8333, 0.2225], ["Si", 0.0, 0.0, 0.2225], ["Si", 0.1667, 0.3333, 0.2225], ["Si", 0.3333, 0.6667, 0.2225], ["Si", 0.3333, 0.1667, 0.2225], ["Si", 0.5, 0.5, 0.2225], ["Si", 0.6667, 0.8333, 0.2225], ["Si", 0.5, 1.0, 0.2225], ["Si", 0.6667, 0.3333, 0.2225], ["Si", 0.8333, 0.6667, 0.2225], ["Si", 0.8333, 0.1667, 0.2225], ["C", 0.1667, 0.6667, 0.2364], ["C", 0.3333, 0.0, 0.2364], ["C", 0.1667, 0.1667, 0.2364], ["C", 0.3333, 0.5, 0.2364], ["C", 0.5, 0.8333, 0.2364], ["C", 0.5, 0.3333, 0.2364], ["C", 0.6667, 0.6667, 0.2364], ["C", 0.8333, 0.0, 0.2364], ["C", 0.6667, 0.1667, 0.2364], ["C", 0.8333, 0.5, 0.2364], ["C", 0.0, 0.8333, 0.2364], ["C", 0.0, 0.3333, 0.2364], ["H", 0.1667, 0.6667, 0.2601], ["H", 0.3333, 0.0, 0.2601], ["H", 0.1667, 0.1667, 0.2601], ["H", 0.3333, 0.5, 0.2601], ["H", 0.5, 0.8333, 0.2601], ["H", 0.5, 0.3333, 0.2601], ["H", 0.6667, 0.6667, 0.2601], ["H", 0.8333, 0.0, 0.2601], ["H", 0.6667, 0.1667, 0.2601], ["H", 0.8333, 0.5, 0.2601], ["H", 0.0, 0.8333, 0.2601], ["H", 0.0, 0.3333, 0.2601], ["O", 0.7109, 0.0127, 0.8871], ["B", 0.0071, 0.1255, 0.8048], ["B", 0.5842, 0.4327, 0.8918], ["O", 0.2854, 0.1492, 0.9658], ["B", 0.9833, 0.4321, 0.9343], ["B", 0.7237, 0.3136, 0.9086], ["B", 0.6929, 0.7017, 0.7157], ["N", 0.8739, 0.7171, 0.6429], ["N", 0.6864, 0.3885, 0.8849], ["O", 0.6873, 0.8262, 0.7218], ["N", 0.0542, 0.5241, 0.9617], ["O", 0.1163, 0.8225, 0.965], ["B", 0.2646, 0.7473, 0.7509], ["O", 0.0733, 0.7272, 0.8744], ["N", 0.0849, 0.2525, 0.734], ["O", 0.6808, 0.3199, 0.6418], ["B", 0.362, 0.2579, 0.6724], ["N", 0.2795, 0.3888, 0.8891], ["B", 0.7979, 0.9892, 0.9051], ["O", 0.7158, 0.6299, 0.7379], ["O", 0.5675, 0.5245, 0.8722], ["B", 0.1827, 0.5764, 0.9033], ["B", 0.0823, 0.76, 0.7672], ["B", 0.0752, 0.3871, 0.6592], ["O", 0.9771, 0.0831, 0.7763], ["N", 0.4567, 0.4064, 0.6828], ["B", 0.6894, 0.2127, 0.6564], ["B", 0.564, 0.9561, 0.8892], ["B", 0.5693, 0.1518, 0.9455], ["B", 0.8501, 0.4095, 0.7673], ["O", 0.486, 0.9604, 0.7148], ["N", 0.0077, 0.1228, 0.6851], ["O", 0.6877, 0.4741, 0.8345], ["O", 0.7995, 0.504, 0.7668], ["N", 0.5859, 0.6356, 0.8233], ["N", 0.848, 0.3795, 0.9242], ["B", 0.6797, 0.7522, 0.8038], ["O", 0.5225, 0.4765, 0.9651], ["O", 0.8536, 0.6972, 0.9652], ["B", 0.7211, 0.1525, 0.7503], ["O", 0.29, 0.885, 0.8276], ["N", 0.999, 0.6209, 0.6929], ["B", 0.4369, 0.6028, 0.8226], ["B", 0.495, 0.0899, 0.7873], ["N", 0.2949, 0.6272, 0.8817], ["N", 0.6796, 0.6569, 0.6847], ["O", 0.3418, 0.4299, 0.7302], ["N", 0.0365, 0.8244, 0.8296], ["O", 0.3373, 0.762, 0.6807], ["B", 0.2787, 0.0115, 0.659], ["B", 0.4985, 0.9488, 0.7455], ["N", 0.1155, 0.2968, 0.6425], ["O", 0.0024, 0.0299, 0.8253], ["B", 0.0442, 0.1498, 0.6544], ["B", 0.9351, 0.2898, 0.802], ["B", 0.4382, 0.8669, 0.9435], ["O", 0.7441, 0.2873, 0.8431], ["B", 0.2376, 0.0403, 0.7712], ["B", 0.3855, 0.7839, 0.8847], ["O", 0.9068, 0.1027, 0.9195], ["B", 0.1724, 0.1578, 0.9525], ["N", 0.1465, 0.6666, 0.7721], ["B", 0.8295, 0.6175, 0.7482], ["B", 0.9838, 0.7676, 0.951], ["B", 0.5356, 0.3742, 0.9483], ["B", 0.0118, 0.8335, 0.6555], ["N", 0.4997, 0.9445, 0.6426], ["B", 0.1805, 0.6542, 0.9492], ["O", 0.341, 0.4999, 0.841], ["N", 0.5359, 0.0777, 0.818], ["N", 0.0277, 0.4845, 0.6464], ["O", 0.0703, 0.3737, 0.6895], ["B", 0.3219, 0.8562, 0.6997], ["O", 0.5513, 0.5385, 0.6395], ["O", 0.6231, 0.8124, 0.7845], ["N", 0.1565, 0.8824, 0.6443], ["N", 0.5042, 0.0074, 0.9596], ["B", 0.691, 0.1787, 0.8228], ["O", 0.3816, 0.1098, 0.7805], ["N", 0.1001, 0.4324, 0.9151], ["B", 0.3614, 0.3554, 0.7081], ["N", 0.7772, 0.8411, 0.9125], ["N", 0.3275, 0.7324, 0.9608], ["O", 0.9376, 0.9827, 0.7289], ["N", 0.7613, 0.1355, 0.6439], ["N", 0.9633, 0.4173, 0.787], ["N", 0.5781, 0.078, 0.7624], ["O", 0.7953, 0.2982, 0.7475], ["B", 0.06, 0.1174, 0.7502], ["O", 0.0382, 0.2624, 0.8131], ["B", 0.4762, 0.7639, 0.7825], ["O", 0.2823, 0.2098, 0.6992], ["N", 0.4888, 0.3755, 0.9174], ["N", 0.1577, 0.6831, 0.9187], ["B", 0.3432, 0.3423, 0.9119], ["O", 0.2027, 0.481, 0.7633], ["O", 0.3888, 0.6688, 0.8035], ["N", 0.9522, 0.8599, 0.683], ["N", 0.4637, 0.9065, 0.864], ["N", 0.3342, 0.1606, 0.6473], ["O", 0.0052, 0.0307, 0.6375], ["N", 0.5906, 0.2857, 0.9617], ["B", 0.4321, 0.9583, 0.8368], ["B", 0.2074, 0.3887, 0.7434], ["B", 0.1683, 0.3496, 0.9115], ["N", 0.023, 0.0681, 0.9637], ["O", 0.1903, 0.1101, 0.7538], ["B", 0.8829, 0.8018, 0.9018], ["N", 0.3443, 0.9955, 0.685], ["B", 0.9216, 0.1051, 0.9499], ["O", 0.6824, 0.8711, 0.6396], ["B", 0.1057, 0.5198, 0.775], ["B", 0.0134, 0.5608, 0.6699], ["N", 0.464, 0.862, 0.9122], ["N", 0.9801, 0.7203, 0.7424], ["B", 0.9506, 0.8868, 0.8183], ["B", 0.0714, 0.7296, 0.9047], ["O", 0.8932, 0.7979, 0.8717], ["O", 0.8249, 0.8039, 0.8037], ["N", 0.4166, 0.8091, 0.7588], ["B", 0.0604, 0.7069, 0.718], ["B", 0.4929, 0.0649, 0.6932], ["B", 0.1697, 0.8684, 0.8143], ["N", 0.9809, 0.7773, 0.9193], ["B", 0.7135, 0.8112, 0.9398], ["B", 0.5626, 0.5353, 0.6692], ["B", 0.0513, 0.2493, 0.7038], ["B", 0.3139, 0.509, 0.8698], ["B", 0.0023, 0.7808, 0.859], ["O", 0.6217, 0.1733, 0.6839], ["O", 0.3597, 0.6716, 0.6381], ["B", 0.9715, 0.9864, 0.6974], ["O", 0.791, 0.176, 0.8045], ["O", 0.6073, 0.172, 0.9165], ["N", 0.2194, 0.782, 0.724], ["B", 0.8168, 0.7369, 0.6707], ["N", 0.1507, 0.8953, 0.783], ["N", 0.6566, 0.8181, 0.9641], ["O", 0.7712, 0.0702, 0.7366], ["B", 0.792, 0.9582, 0.7312], ["B", 0.6188, 0.5471, 0.8437], ["B", 0.7085, 0.3847, 0.8541], ["O", 0.8447, 0.1544, 0.9651], ["B", 0.652, 0.9811, 0.6446], ["B", 0.3985, 0.7938, 0.654], ["N", 0.2107, 0.2639, 0.9304]]}, "structure_after_r2scan": {"lattice_angstrom": [[9.228, 5.328, 0.0], [-9.228, 5.328, 0.0], [0.0, 0.0, 45.262]], "sites_fractional": [["Si", 0.0058, 0.4965, 0.6075], ["Si", 0.1656, 0.8399, 0.6063], ["Si", 0.0016, 0.0034, 0.6022], ["Si", 0.1598, 0.3244, 0.6052], ["Si", 0.3376, 0.6642, 0.6027], ["Si", 0.3368, 0.1676, 0.6081], ["Si", 0.5087, 0.5042, 0.6054], ["Si", 0.6705, 0.8336, 0.6035], ["Si", 0.4966, 0.9875, 0.6047], ["Si", 0.6699, 0.3304, 0.6056], ["Si", 0.8395, 0.6719, 0.6062], ["Si", 0.8243, 0.1626, 0.6057], ["C", 0.1675, 0.6684, 0.5931], ["C", 0.3354, 0.0007, 0.5927], ["C", 0.1726, 0.1673, 0.5909], ["C", 0.3327, 0.4934, 0.5924], ["C", 0.5019, 0.8287, 0.5888], ["C", 0.503, 0.3335, 0.5932], ["C", 0.6721, 0.6689, 0.5909], ["C", 0.8339, 0.0026, 0.5903], ["C", 0.6608, 0.1618, 0.5908], ["C", 0.8376, 0.5002, 0.5937], ["C", 0.0014, 0.8353, 0.5902], ["C", 0.996, 0.3298, 0.5917], ["Si", 0.1659, 0.6671, 0.5505], ["Si", 0.3337, 0.0004, 0.5504], ["Si", 0.1687, 0.1673, 0.5497], ["Si", 0.3332, 0.4981, 0.5501], ["Si", 0.5006, 0.8328, 0.5486], ["Si", 0.4999, 0.3326, 0.5506], ["Si", 0.668, 0.6676, 0.5496], ["Si", 0.8331, 0.0009, 0.5492], ["Si", 0.6653, 0.1655, 0.5496], ["Si", 0.8345, 0.5001, 0.5508], ["Si", 0.0002, 0.8333, 0.5494], ["Si", 0.9984, 0.3324, 0.55], ["C", 0.1667, 0.5, 0.536], ["C", 0.3333, 0.8333, 0.536], ["C", 0.1667, 1.0, 0.536], ["C", 0.3333, 0.3333, 0.536], ["C", 0.5, 0.6667, 0.536], ["C", 0.5, 0.1667, 0.536], ["C", 0.6667, 0.5, 0.536], ["C", 0.8333, 0.8333, 0.536], ["C", 0.6667, 1.0, 0.536], ["C", 0.8333, 0.3333, 0.536], ["C", 0.0, 0.6667, 0.536], ["C", 0.0, 0.1667, 0.536], ["Si", 0.1667, 0.5, 0.4942], ["Si", 0.3333, 0.8333, 0.4942], ["Si", 0.1667, 1.0, 0.4942], ["Si", 0.3333, 0.3333, 0.4942], ["Si", 0.5, 0.6667, 0.4942], ["Si", 0.5, 0.1667, 0.4942], ["Si", 0.6667, 0.5, 0.4942], ["Si", 0.8333, 0.8333, 0.4942], ["Si", 0.6667, 1.0, 0.4942], ["Si", 0.8333, 0.3333, 0.4942], ["Si", 0.0, 0.6667, 0.4942], ["Si", 0.0, 0.1667, 0.4942], ["C", 0.1667, 0.6667, 0.4803], ["C", 0.3333, 0.0, 0.4803], ["C", 0.1667, 0.1667, 0.4803], ["C", 0.3333, 0.5, 0.4803], ["C", 0.5, 0.8333, 0.4803], ["C", 0.5, 0.3333, 0.4803], ["C", 0.6667, 0.6667, 0.4803], ["C", 0.8333, 0.0, 0.4803], ["C", 0.6667, 0.1667, 0.4803], ["C", 0.8333, 0.5, 0.4803], ["C", 0.0, 0.8333, 0.4803], ["C", 0.0, 0.3333, 0.4803], ["Si", 0.1667, 0.6667, 0.4386], ["Si", 0.3333, 0.0, 0.4386], ["Si", 0.1667, 0.1667, 0.4386], ["Si", 0.3333, 0.5, 0.4386], ["Si", 0.5, 0.8333, 0.4386], ["Si", 0.5, 0.3333, 0.4386], ["Si", 0.6667, 0.6667, 0.4386], ["Si", 0.8333, 0.0, 0.4386], ["Si", 0.6667, 0.1667, 0.4386], ["Si", 0.8333, 0.5, 0.4386], ["Si", 0.0, 0.8333, 0.4386], ["Si", 0.0, 0.3333, 0.4386], ["C", 1.0, 0.5, 0.4248], ["C", 0.1667, 0.8333, 0.4248], ["C", 0.0, 0.0, 0.4248], ["C", 0.1667, 0.3333, 0.4248], ["C", 0.3333, 0.6667, 0.4248], ["C", 0.3333, 0.1667, 0.4248], ["C", 0.5, 0.5, 0.4248], ["C", 0.6667, 0.8333, 0.4248], ["C", 0.5, 1.0, 0.4248], ["C", 0.6667, 0.3333, 0.4248], ["C", 0.8333, 0.6667, 0.4248], ["C", 0.8333, 0.1667, 0.4248], ["Si", 1.0, 0.5, 0.3829], ["Si", 0.1667, 0.8333, 0.3829], ["Si", 0.0, 0.0, 0.3829], ["Si", 0.1667, 0.3333, 0.3829], ["Si", 0.3333, 0.6667, 0.3829], ["Si", 0.3333, 0.1667, 0.3829], ["Si", 0.5, 0.5, 0.3829], ["Si", 0.6667, 0.8333, 0.3829], ["Si", 0.5, 1.0, 0.3829], ["Si", 0.6667, 0.3333, 0.3829], ["Si", 0.8333, 0.6667, 0.3829], ["Si", 0.8333, 0.1667, 0.3829], ["C", 0.1667, 0.6667, 0.369], ["C", 0.3333, 0.0, 0.369], ["C", 0.1667, 0.1667, 0.369], ["C", 0.3333, 0.5, 0.369], ["C", 0.5, 0.8333, 0.369], ["C", 0.5, 0.3333, 0.369], ["C", 0.6667, 0.6667, 0.369], ["C", 0.8333, 0.0, 0.369], ["C", 0.6667, 0.1667, 0.369], ["C", 0.8333, 0.5, 0.369], ["C", 0.0, 0.8333, 0.369], ["C", 0.0, 0.3333, 0.369], ["H", 0.1667, 0.6667, 0.3454], ["H", 0.3333, 0.0, 0.3454], ["H", 0.1667, 0.1667, 0.3454], ["H", 0.3333, 0.5, 0.3454], ["H", 0.5, 0.8333, 0.3454], ["H", 0.5, 0.3333, 0.3454], ["H", 0.6667, 0.6667, 0.3454], ["H", 0.8333, 0.0, 0.3454], ["H", 0.6667, 0.1667, 0.3454], ["H", 0.8333, 0.5, 0.3454], ["H", 0.0, 0.8333, 0.3454], ["H", 0.0, 0.3333, 0.3454], ["Si", 0.0074, 0.504, 0.9981], ["Si", 0.158, 0.8324, 0.0007], ["Si", 0.9997, 0.0092, 0.0011], ["Si", 0.1673, 0.3362, 0.0063], ["Si", 0.3347, 0.6821, 0.998], ["Si", 0.3274, 0.1627, 0.0013], ["Si", 0.5045, 0.4954, 0.0001], ["Si", 0.6641, 0.8299, 0.0001], ["Si", 0.4992, 0.9997, 0.9984], ["Si", 0.654, 0.3248, 0.9984], ["Si", 0.8346, 0.6707, 0.0008], ["Si", 0.8315, 0.1622, 0.001], ["C", 0.1654, 0.6694, 0.0145], ["C", 0.3307, 0.9974, 0.0131], ["C", 0.1672, 0.1703, 0.0163], ["C", 0.3365, 0.5068, 0.0106], ["C", 0.5013, 0.8364, 0.0139], ["C", 0.4943, 0.3287, 0.0154], ["C", 0.6656, 0.6642, 0.0142], ["C", 0.8301, 0.9979, 0.0149], ["C", 0.666, 0.1664, 0.013], ["C", 0.8313, 0.4973, 0.011], ["C", 0.9981, 0.8396, 0.015], ["C", 0.998, 0.333, 0.0138], ["Si", 0.1665, 0.6677, 0.0555], ["Si", 0.3332, 0.9991, 0.0552], ["Si", 0.1668, 0.167, 0.0571], ["Si", 0.3344, 0.5017, 0.0554], ["Si", 0.4999, 0.8343, 0.0552], ["Si", 0.4994, 0.3324, 0.056], ["Si", 0.6668, 0.666, 0.0556], ["Si", 0.8322, 0.9987, 0.0559], ["Si", 0.6661, 0.1662, 0.0551], ["Si", 0.8328, 0.4991, 0.0543], ["Si", 0.9994, 0.8346, 0.056], ["Si", 0.9991, 0.3331, 0.0561], ["C", 0.1667, 0.5, 0.0694], ["C", 0.3333, 0.8333, 0.0694], ["C", 0.1667, 1.0, 0.0694], ["C", 0.3333, 0.3333, 0.0694], ["C", 0.5, 0.6667, 0.0694], ["C", 0.5, 0.1667, 0.0694], ["C", 0.6667, 0.5, 0.0694], ["C", 0.8333, 0.8333, 0.0694], ["C", 0.6667, 1.0, 0.0694], ["C", 0.8333, 0.3333, 0.0694], ["C", 0.0, 0.6667, 0.0694], ["C", 0.0, 0.1667, 0.0694], ["Si", 0.1667, 0.5, 0.1113], ["Si", 0.3333, 0.8333, 0.1113], ["Si", 0.1667, 1.0, 0.1113], ["Si", 0.3333, 0.3333, 0.1113], ["Si", 0.5, 0.6667, 0.1113], ["Si", 0.5, 0.1667, 0.1113], ["Si", 0.6667, 0.5, 0.1113], ["Si", 0.8333, 0.8333, 0.1113], ["Si", 0.6667, 1.0, 0.1113], ["Si", 0.8333, 0.3333, 0.1113], ["Si", 0.0, 0.6667, 0.1113], ["Si", 0.0, 0.1667, 0.1113], ["C", 0.1667, 0.6667, 0.1252], ["C", 0.3333, 0.0, 0.1252], ["C", 0.1667, 0.1667, 0.1252], ["C", 0.3333, 0.5, 0.1252], ["C", 0.5, 0.8333, 0.1252], ["C", 0.5, 0.3333, 0.1252], ["C", 0.6667, 0.6667, 0.1252], ["C", 0.8333, 0.0, 0.1252], ["C", 0.6667, 0.1667, 0.1252], ["C", 0.8333, 0.5, 0.1252], ["C", 0.0, 0.8333, 0.1252], ["C", 0.0, 0.3333, 0.1252], ["Si", 0.1667, 0.6667, 0.1669], ["Si", 0.3333, 0.0, 0.1669], ["Si", 0.1667, 0.1667, 0.1669], ["Si", 0.3333, 0.5, 0.1669], ["Si", 0.5, 0.8333, 0.1669], ["Si", 0.5, 0.3333, 0.1669], ["Si", 0.6667, 0.6667, 0.1669], ["Si", 0.8333, 0.0, 0.1669], ["Si", 0.6667, 0.1667, 0.1669], ["Si", 0.8333, 0.5, 0.1669], ["Si", 0.0, 0.8333, 0.1669], ["Si", 0.0, 0.3333, 0.1669], ["C", 1.0, 0.5, 0.1807], ["C", 0.1667, 0.8333, 0.1807], ["C", 0.0, 0.0, 0.1807], ["C", 0.1667, 0.3333, 0.1807], ["C", 0.3333, 0.6667, 0.1807], ["C", 0.3333, 0.1667, 0.1807], ["C", 0.5, 0.5, 0.1807], ["C", 0.6667, 0.8333, 0.1807], ["C", 0.5, 1.0, 0.1807], ["C", 0.6667, 0.3333, 0.1807], ["C", 0.8333, 0.6667, 0.1807], ["C", 0.8333, 0.1667, 0.1807], ["Si", 1.0, 0.5, 0.2225], ["Si", 0.1667, 0.8333, 0.2225], ["Si", 0.0, 0.0, 0.2225], ["Si", 0.1667, 0.3333, 0.2225], ["Si", 0.3333, 0.6667, 0.2225], ["Si", 0.3333, 0.1667, 0.2225], ["Si", 0.5, 0.5, 0.2225], ["Si", 0.6667, 0.8333, 0.2225], ["Si", 0.5, 1.0, 0.2225], ["Si", 0.6667, 0.3333, 0.2225], ["Si", 0.8333, 0.6667, 0.2225], ["Si", 0.8333, 0.1667, 0.2225], ["C", 0.1667, 0.6667, 0.2364], ["C", 0.3333, 0.0, 0.2364], ["C", 0.1667, 0.1667, 0.2364], ["C", 0.3333, 0.5, 0.2364], ["C", 0.5, 0.8333, 0.2364], ["C", 0.5, 0.3333, 0.2364], ["C", 0.6667, 0.6667, 0.2364], ["C", 0.8333, 0.0, 0.2364], ["C", 0.6667, 0.1667, 0.2364], ["C", 0.8333, 0.5, 0.2364], ["C", 0.0, 0.8333, 0.2364], ["C", 0.0, 0.3333, 0.2364], ["H", 0.1667, 0.6667, 0.2601], ["H", 0.3333, 0.0, 0.2601], ["H", 0.1667, 0.1667, 0.2601], ["H", 0.3333, 0.5, 0.2601], ["H", 0.5, 0.8333, 0.2601], ["H", 0.5, 0.3333, 0.2601], ["H", 0.6667, 0.6667, 0.2601], ["H", 0.8333, 0.0, 0.2601], ["H", 0.6667, 0.1667, 0.2601], ["H", 0.8333, 0.5, 0.2601], ["H", 0.0, 0.8333, 0.2601], ["H", 0.0, 0.3333, 0.2601], ["O", 0.7154, 0.0002, 0.8859], ["B", 0.0103, 0.1046, 0.8059], ["B", 0.5844, 0.4253, 0.8924], ["O", 0.2832, 0.1407, 0.9662], ["B", 0.9867, 0.4283, 0.9347], ["B", 0.7288, 0.3118, 0.9096], ["B", 0.7009, 0.6786, 0.7168], ["N", 0.8769, 0.7104, 0.6428], ["N", 0.6904, 0.3859, 0.8863], ["O", 0.6999, 0.8032, 0.7242], ["N", 0.0601, 0.5216, 0.9621], ["O", 0.118, 0.8179, 0.9649], ["B", 0.2708, 0.7336, 0.7505], ["O", 0.0546, 0.6882, 0.8746], ["N", 0.0973, 0.2435, 0.7344], ["O", 0.681, 0.3158, 0.6418], ["B", 0.3669, 0.2488, 0.6732], ["N", 0.2785, 0.3786, 0.8896], ["B", 0.8028, 0.9816, 0.9046], ["O", 0.7183, 0.5954, 0.7372], ["O", 0.565, 0.5136, 0.8725], ["B", 0.1878, 0.5699, 0.9037], ["B", 0.085, 0.738, 0.7677], ["B", 0.0768, 0.379, 0.6599], ["O", 0.9802, 0.0778, 0.7767], ["N", 0.4578, 0.3984, 0.6828], ["B", 0.689, 0.2078, 0.6566], ["B", 0.57, 0.9472, 0.8894], ["B", 0.5735, 0.1484, 0.9458], ["B", 0.8654, 0.3918, 0.7703], ["O", 0.4876, 0.9607, 0.7163], ["N", 0.0165, 0.1157, 0.6857], ["O", 0.6924, 0.467, 0.8356], ["O", 0.8114, 0.4835, 0.7685], ["N", 0.5904, 0.6281, 0.824], ["N", 0.8512, 0.3793, 0.9257], ["B", 0.6838, 0.7359, 0.803], ["O", 0.5238, 0.4732, 0.9651], ["O", 0.8555, 0.6954, 0.9648], ["B", 0.7317, 0.1355, 0.7522], ["O", 0.2907, 0.8741, 0.8295], ["N", 0.0081, 0.6192, 0.6921], ["B", 0.4427, 0.599, 0.8237], ["B", 0.5016, 0.0747, 0.7885], ["N", 0.3035, 0.6193, 0.8832], ["N", 0.6851, 0.6432, 0.6851], ["O", 0.3555, 0.4162, 0.7325], ["N", 0.0297, 0.789, 0.8291], ["O", 0.3575, 0.7609, 0.6823], ["B", 0.2814, 0.0037, 0.6591], ["B", 0.5058, 0.9404, 0.7463], ["N", 0.1167, 0.29, 0.6426], ["O", 0.0073, 0.001, 0.8239], ["B", 0.0485, 0.1433, 0.6549], ["B", 0.9442, 0.2738, 0.8059], ["B", 0.4454, 0.8631, 0.9439], ["O", 0.7418, 0.2757, 0.8455], ["B", 0.2394, 0.0188, 0.7724], ["B", 0.3907, 0.7759, 0.8859], ["O", 0.9064, 0.0972, 0.9196], ["B", 0.1719, 0.1537, 0.9532], ["N", 0.1531, 0.6467, 0.7714], ["B", 0.8348, 0.5918, 0.749], ["B", 0.9863, 0.763, 0.9503], ["B", 0.5356, 0.3691, 0.9484], ["B", 0.0151, 0.8257, 0.6556], ["N", 0.5021, 0.9401, 0.6424], ["B", 0.1854, 0.6528, 0.9493], ["O", 0.3437, 0.4935, 0.8414], ["N", 0.5397, 0.066, 0.8194], ["N", 0.0283, 0.4751, 0.6462], ["O", 0.0738, 0.3651, 0.69], ["B", 0.3304, 0.8514, 0.7006], ["O", 0.554, 0.533, 0.6397], ["O", 0.6278, 0.7962, 0.7836], ["N", 0.1592, 0.8767, 0.6439], ["N", 0.5078, 0.0044, 0.96], ["B", 0.6942, 0.1678, 0.8251], ["O", 0.384, 0.086, 0.7808], ["N", 0.1001, 0.4261, 0.9151], ["B", 0.3716, 0.3442, 0.7094], ["N", 0.7842, 0.8349, 0.9127], ["N", 0.3312, 0.73, 0.9613], ["O", 0.9473, 0.973, 0.7295], ["N", 0.7615, 0.1316, 0.6439], ["N", 0.9786, 0.4029, 0.7905], ["N", 0.5889, 0.0658, 0.7642], ["O", 0.8171, 0.2804, 0.7504], ["B", 0.0665, 0.1065, 0.7513], ["O", 0.0399, 0.2363, 0.8173], ["B", 0.4826, 0.7548, 0.7827], ["O", 0.2954, 0.1977, 0.7007], ["N", 0.488, 0.3677, 0.9179], ["N", 0.1657, 0.6799, 0.9187], ["B", 0.3437, 0.3379, 0.9127], ["O", 0.2171, 0.4621, 0.7668], ["O", 0.3971, 0.6692, 0.8051], ["N", 0.9559, 0.8519, 0.6828], ["N", 0.4653, 0.8968, 0.8651], ["N", 0.3352, 0.1535, 0.6476], ["O", 0.0057, 0.0242, 0.6377], ["N", 0.59, 0.2808, 0.962], ["B", 0.4337, 0.9475, 0.8378], ["B", 0.2207, 0.3755, 0.7455], ["B", 0.1691, 0.3444, 0.912], ["N", 0.0222, 0.0649, 0.9639], ["O", 0.1927, 0.0931, 0.7559], ["B", 0.8824, 0.7866, 0.9011], ["N", 0.3477, 0.9867, 0.6847], ["B", 0.9214, 0.1017, 0.9497], ["O", 0.6829, 0.8662, 0.6397], ["B", 0.1191, 0.5036, 0.7774], ["B", 0.0165, 0.555, 0.6694], ["N", 0.4735, 0.8565, 0.9131], ["N", 0.9831, 0.6996, 0.743], ["B", 0.9526, 0.8576, 0.8164], ["B", 0.0682, 0.7118, 0.9045], ["O", 0.8859, 0.7733, 0.8711], ["O", 0.8274, 0.7808, 0.8011], ["N", 0.4235, 0.7983, 0.7584], ["B", 0.0667, 0.6981, 0.7183], ["B", 0.4949, 0.0614, 0.6941], ["B", 0.1687, 0.8444, 0.8151], ["N", 0.9833, 0.7673, 0.9188], ["B", 0.7187, 0.8065, 0.9398], ["B", 0.566, 0.5262, 0.6696], ["B", 0.0603, 0.2422, 0.7046], ["B", 0.3174, 0.5007, 0.8702], ["B", 0.9901, 0.7465, 0.8584], ["O", 0.6233, 0.1688, 0.6842], ["O", 0.3569, 0.6678, 0.6382], ["B", 0.9794, 0.9787, 0.6981], ["O", 0.7977, 0.1656, 0.808], ["O", 0.6151, 0.168, 0.9172], ["N", 0.2253, 0.7742, 0.7243], ["B", 0.8209, 0.7277, 0.671], ["N", 0.1513, 0.8723, 0.7838], ["N", 0.6588, 0.8178, 0.9634], ["O", 0.7689, 0.0461, 0.7364], ["B", 0.7988, 0.9393, 0.7325], ["B", 0.6214, 0.5386, 0.8442], ["B", 0.7112, 0.3779, 0.8555], ["O", 0.8454, 0.1523, 0.9651], ["B", 0.6538, 0.9772, 0.645], ["B", 0.4039, 0.7902, 0.6545], ["N", 0.2127, 0.2635, 0.9321]]}, "definitions": "The barrier for holes is the channel's valence edge less the insulator's, and that for electrons is the insulator's conduction edge less the channel's. By our own rule, the glass's valence edge passes over one filled level for every 20 anions, which in oxides usually puts it 0.2 to 0.7 eV under the highest, and with nitrogen can put it further. Its conduction edge passes over up to as many empty levels that are spread over fewer than ten atoms.", "run_times": ["r²SCAN and HSE06 on the channel's crystal (8 atoms): 8 s on 16 vCPUs (Intel Xeon).", "melt, quench and vibrations of the glass with PET-MAD, 6 runs (143 atoms): 3,389 to 4,560 s each on 4 vCPUs (AMD EPYC).", "r²SCAN relaxation of the glass in the DFT code, 6 runs (143 atoms): 222 to 706 s each on 16 vCPUs (AMD EPYC).", "levels of the glass in the DFT code, once with HSE06 and twice with dielectric-dependent PBE0, 6 runs (143 atoms): 237 to 457 s each on 16 vCPUs (AMD EPYC, Intel Xeon).", "melt and quench of the insulator on the channel with PET-MAD, 10 runs (314 atoms): 1,373 to 3,285 s each on 16 vCPUs (AMD EPYC).", "r²SCAN relaxation of the stack in the DFT code, 10 runs (410 atoms): 186 to 609 s each on 16 vCPUs (Intel Xeon)."]}